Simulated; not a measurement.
{"formula": "Y2Sc6Zr", "space_group": "P-62m", "property": "plasma frequency and Fermi velocity", "method": {"name": "r²SCAN", "program": "The DFT code and BoltzTraP2 26.3.1", "known_error": "In our tests on 28 metals, its plasma frequencies missed the measured ones by 13% in the median and were mostly too high, most of all in the magnets Fe and FeSn, at 1.7 and 2.6 times the measured."}, "notes": ["BoltzTraP2 interpolated the bands from 152 irreducible k-points. The sums over the Fermi surface are at 300 K, without spin–orbit coupling, averaged over magnetic domains. The plasma frequency is Drude's, unscreened. All electrons are taken to have one mean free path λ, which isn't calculated. Correlations that make electrons heavier are left out.", "These are the figures of the magnetic order that is given, and can change much with that order.", "The remaining notes are on the crystal's structure and ground state.", "r²SCAN can give a metal moments that are too large, or that the real one lacks, and can choose the wrong order."], "caution": "The crystal's structure or ground state is in some doubt; see the notes after the results.", "structure": {"cell": {"a": 9.115, "c": 3.287}, "sites": [["Y", "2c", "1/3", "2/3", 0], ["Sc", "3f", 0.2986, 0, 0], ["Sc", "3g", 0.6627, 0, 0.5], ["Zr", "1b", 0, 0, 0.5]], "relaxed_in": "r²SCAN", "starting_structure": "a calculated one from the Alexandria database"}, "values": {"plasma_frequency_eV": 2.11, "rms_fermi_velocity_1e5_m_per_s": 1.91, "resistivity_times_mean_free_path_1e-16_ohm_m2": 23.5, "lowest_plasma_frequency_eV": 1.5, "highest_plasma_frequency_eV": 2.97, "resistivity_times_mean_free_path_along_best_axis_1e-16_ohm_m2": 12.9, "resistivity_times_mean_free_path_along_worst_axis_1e-16_ohm_m2": 40.0, "spin_polarisation_of_current_percent": 3}, "ground_state": {"method": "r²SCAN", "program": "dft", "energy_above_hull_meV_per_atom": 80, "magnetic_order": "ferrimagnetic"}, "notes_on_the_results": {"notes": ["The plasma frequency is 1.50 eV in the ab plane and 2.97 along c, with a root mean square of 2.11.", "The resistivity times λ is 40.0 × 10⁻¹⁶ Ω m² in the ab plane and 12.9 along c, with a harmonic mean of 23.5.", "The mean plasma frequency is 1.51 eV for the spin of the positive moments and 1.47 eV for the spin of the negative moments, which add in squares. In these sums the two spins have 0.75 and 0.48 states per eV and atom, with root-mean-square velocities of 1.75 and 2.13 × 10⁵ m/s. With one relaxation time, the current's spin polarisation is 3%, in favour of the spin of the positive moments.", "The remaining notes are on the crystal's structure and ground state.", "In its magnetic order, a distortion shifts atoms by up to 0.02 Å, which is averaged out in the structure that is given."]}, "run_times": {"this_property": ["r²SCAN single point with band energies, 3 runs (9 atoms, 384 k-points, spin-polarised): from 85 s (bands at 64 k-points) to 93 s (bands at 152 k-points) on 16 vCPUs, summing to 4.4 min.", "BoltzTraP2, band interpolation and Boltzmann transport, 2 runs (9 atoms, 18 bands): 4 s (152 irreducible k-points) and 5 s (64 irreducible k-points) on 4 vCPUs (AMD EPYC).", "Together these used 71 vCPU-minutes."]}}